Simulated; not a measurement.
{"formula": "Ba(OH)At", "space_group": "Pnma", "property": "relaxed structure and formation energy", "method": {"name": "r²SCAN+rVV10", "program": "our DFT code", "known_error": "On compounds with a large volume per atom in our tests, it missed measured formation enthalpies by 0.06 eV per atom and volumes by 1.7% on average."}, "notes": ["A learned potential took the relaxation's first steps, and DFT finished it. No distortion of lower symmetry was looked for, except any that an order of spins or orbitals brings, so the crystal may be unstable against one.", "The values with spin–orbit coupling rest on a further run, with no atom moved. All the others leave it out. In our tests on six compounds, our DFT code and VASP differed by 0.01 eV per atom on average in the coupling's effect on the formation energy.", "The hull is built from a list of measured and predicted phases of these elements, in the same method. Most of those were relaxed by a learned potential and then loosely by DFT, which in a few left the potential's cell as it was.", "The formation energy leaves out zero-point energy, which matters with so much hydrogen.", "Our list of phases has no other structure of this formula, so none was compared.", "Nearly all the compounds of At from which the hull is built are copies of like elements' compounds, so a missing competing phase is likelier than usual.", "Spin–orbit coupling, left out unless a result names it, is strong in At. In our r²SCAN tests it raised four astatides' formation energies by 0.2 eV per At atom, lowered KAtF₄'s by as much, and narrowed the astatides' gaps by up to 0.9 eV.", "Astatine has no stable isotope, so this crystal is radioactive.", "The gap in r²SCAN+rVV10 is typically 20 to 30% too narrow, by our tests.", "With spin–orbit coupling a gap in r²SCAN+rVV10 is usually too narrow, so it needn't be nearer the real one than the gap without."], "values": {"formation_energy_eV_per_atom": -1.995, "energy_above_hull_meV_per_atom": 0, "band_gap_eV": 3.81, "gap_is_direct": true, "least_direct_gap_eV": 3.81, "density_g_per_cm3": 5.84, "volume_Å3_per_atom": 25.91, "magnetic_order": "none", "formation_energy_with_spin_orbit_eV_per_atom": -1.939, "band_gap_with_spin_orbit_eV": 3.05, "least_direct_gap_with_spin_orbit_eV": 3.05, "dimensions_of_bonding": 3, "is_polar": false, "nearest_neighbours_Å": {"O–H": 0.97, "Ba–O": 2.61, "H–At": 3.26}, "neighbours": {"Ba": "3 O (1 at 2.61 and 2 at 2.62 Å) and 5 At (1 at 3.73, 2 at 3.76 and 2 at 3.79 Å) [BaO₃At₅ square antiprism]", "O": "1 H at 0.97 Å and 3 Ba (1 at 2.61 and 2 at 2.62 Å)", "H": "1 O at 0.97 Å", "At": "2 H at 3.26 Å (88° apart) and 5 Ba (1 at 3.73, 2 at 3.76 and 2 at 3.79 Å)"}, "lowest_mixture_of_other_formulas": [{"formula": "Ba(OH)2", "space_group": "P2_1/c", "share_of_atoms": 0.625, "formation_energy_eV_per_atom": -1.986, "structure_is_from": "the Materials Project"}, {"formula": "BaAt2", "space_group": "Pnma", "share_of_atoms": 0.375, "formation_energy_eV_per_atom": -1.819, "structure_is_by_analogy": true}], "energy_above_that_mixture_meV_per_atom": -72}, "structure": {"cell": {"a": 8.157, "b": 4.523, "c": 11.234}, "sites": [["Ba", "4c", 0.185, 0.25, 0.0769], ["O", "4c", 0.3703, 0.25, 0.4657], ["H", "4c", 0.2938, 0.25, 0.4], ["At", "4c", 0.4715, 0.25, 0.8184]], "relaxed_in": "r²SCAN+rVV10", "before_relaxation": {"source": "a guess, made by putting other elements into another crystal's structure, with its cell estimated from like compounds, by learned potentials and a fit to DFT's volumes", "space_group": "Pnma", "cell": {"a": 8.274, "b": 4.586, "c": 11.554}, "sites": [["Ba", "4c", 0.1908, 0.25, 0.0607], ["O", "4c", 0.373, 0.25, 0.459], ["H", "4c", 0.3216, 0.25, 0.3839], ["At", "4c", 0.4776, 0.25, 0.8057]]}}, "notes_on_the_results": {"notes": ["Through its 3 O, Ba shares edges with 2 Ba, and corners with 2 Ba (Ba–O–Ba 119°). That count leaves out At.", "The formation energy is relative to bcc Ba, O₂ molecules, H₂ molecules and solid At₂ (a calculated form, as the solid has never been made).", "No moments survive from a start with parallel spins.", "The band gap is direct, at Γ."]}, "run_times": {"relaxation_and_ground_state": ["The learned potential PET-MAD, first guess at the structure, which DFT may not use (16 atoms): 16 s on 4 vCPUs (Intel Xeon).", "Our DFT code, r²SCAN+rVV10 single point, 2 runs (16 atoms): 10 s (16 k-points) and 1.9 min (30 k-points, spin-polarised) on 4 vCPUs.", "Our DFT code, r²SCAN+rVV10 single point (16 atoms, 96 k-points): 6 s on 16 vCPUs (AMD EPYC).", "Our DFT code, r²SCAN+rVV10 relaxation (16 atoms, 30 k-points, 17 steps): 99 s on 16 vCPUs (Intel Xeon).", "Our DFT code, r²SCAN+rVV10 single point with band energies (16 atoms, 30 k-points, bands at 63 k-points): 23 s on 16 vCPUs (Intel Xeon).", "Our DFT code, r²SCAN+rVV10 single point with band energies (16 atoms, 30 k-points, bands at 11 k-points): 16 s on 4 vCPUs (AMD EPYC).", "Our DFT code, r²SCAN+rVV10+SOC single point with band energies, 2 runs (16 atoms, 16 k-points): 37 s (bands at 13 k-points) and 3.9 min (with a search for the band edges over many further k-points) on 16 vCPUs (AMD EPYC).", "Together these used 1.9 vCPU-hours."]}}